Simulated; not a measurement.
{"formula": "Dy2Fe14Al3", "space_group": "R-3m", "property": "orbital make-up of the electronic states", "method": {"name": "r²SCAN, with Löwdin's projections of the states", "program": "our DFT code", "known_error": "In our tests on 61 crystals, our DFT code and VASP agreed within 0.05 eV on a centre and 1 point on a share nine times in ten, but another choice of orbitals often changes a share by 10 to 60% of itself, and typically moves a centre by 0.1 eV, or by 0.3 for an early metal's d and 0.7 for a metal's p."}, "notes": ["Our DFT code projects the states on free atoms' orbitals, made orthogonal by Löwdin's method, and our own script averages over energy, so counts and shares are approximate.", "A shell's centre is the mean energy of the middle 80% of its filled states, over all its element's atoms, and its marks are the means around their 10% and 90% points. Its count includes its share of the bonds, so a formally empty shell has one too.", "Energies are from the Fermi level, and states are counted down to −12 eV, or −17 for Dy 5d and Al 3p. A shell may have gaps between its marks, so its centre is a mean and needn't be a level. Weight in a distant band can pull a mark far out, and the centre too.", "Densities of states are of both spins, and are converged to about 5%, except beside narrow peaks and in dips. Those at the Fermi level are averaged over about 0.1 eV, so beside a steep edge they take in its tail.", "The rest of the states lies in shells that aren't named, such as most elements' outer s, or in no orbital, as between the atoms. Most metals' empty p shells aren't projected on, so their neighbours' counts and shares take in part of that weight.", "The d shell of Dy is wide enough to take in part of the neighbours' states, so its weight in the filled states and at the Fermi level can be too high.", "The remaining notes are on the crystal's structure and ground state.", "Dy is calculated as trivalent, with its 4f electrons held in the core, so their moment and levels are left out. Its PAW file is pslibrary's, regenerated with an added f projector that was set by agreement with VASP.", "r²SCAN puts the magnetic metals Cr, Fe and Co too low in energy beside many of their compounds, so one that has been made can seem unstable, most of all where that element is among its competing phases.", "r²SCAN can give a metal moments that are too large, or that the real one lacks, and can choose the wrong order."], "structure": {"cell": {"a": 8.519, "c": 12.78}, "sites": [["Dy", "6c", 0, 0, 0.3484], ["Fe", "6c", 0, 0, 0.0937], ["Fe", "18f", 0.2947, 0, 0], ["Fe", "18h", 0.1658, 0.8342, 0.4938], ["Al", "9d", 0.5, 0, 0.5]], "relaxed_in": "r²SCAN", "starting_structure": "a calculated one from the Materials Project"}, "values": {"filled_shells": {"Dy 5d": {"electrons_per_atom": 2.3, "centre_eV": -2.32, "lower_mark_eV": -5.0, "upper_mark_eV": -0.5}, "Fe 3d": {"electrons_per_atom": 6.8, "centre_eV": -2.54, "lower_mark_eV": -4.3, "upper_mark_eV": -0.8}, "Al 3p": {"electrons_per_atom": 2.7, "centre_eV": -3.49, "lower_mark_eV": -5.9, "upper_mark_eV": -0.8}}, "states_at_the_fermi_level_per_eV_per_atom": 0.85, "mean_states_per_eV_per_atom_in_ranges_from_the_fermi_level": {"−1.5 to 0 eV": 1.0, "−0.3 to 0 eV": 0.62, "0 to 0.3 eV": 0.81, "0 to 1.5 eV": 0.74}, "shares_at_the_fermi_level_percent": {"Fe 3d": 73, "Dy 5d": 8, "Al 3p": 6, "the rest": 13}, "states_at_the_fermi_level_per_eV_per_atom_of_its_element": {"Dy 5d": 0.67, "Fe 3d": 0.85, "Al 3p": 0.31}}, "ground_state": {"method": "r²SCAN", "program": "our DFT code", "energy_above_hull_meV_per_atom": 86, "magnetic_order_without_4f_moments": "ferromagnetic"}, "notes_on_the_results": {"notes": ["Within 1.5 eV of the Fermi level the density of states, per eV and atom and averaged over about 0.1 eV, is highest (1.66) at the lower end of that range. Within 1.5 eV of the Fermi level it is lowest (0.51) at −0.15 eV."]}, "run_times": {"this_property": ["Our DFT code, r²SCAN single point with density of states (19 atoms, 6×6×6 k-mesh, 11×11×11 k-mesh for the density of states, spin-polarised): 1.7 min on 16 vCPUs (AMD EPYC)."]}}